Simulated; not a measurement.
{"formula": "RbSc(SeO3)2", "space_group": "P6_3mc", "property": "the band gap in the modified Becke–Johnson potential, a semilocal stand-in for a hybrid", "method": {"name": "the mBJ potential, starting from the crystal as relaxed in r²SCAN", "program": "VASP 6.6.1", "run_in": "mBJ", "in_general": "Tran and Blaha's potential (2009) is made for gaps. It is self-consistent on the ground state's structure and magnetic order, without spin–orbit coupling. In our tests against measured gaps, it erred by 0.2 eV without bias for 29 common s–p semiconductors, where r²SCAN was 0.55 too low. mBJ averaged 0.7 too low for wide-gap insulators, 0.4 for empty d shells and 1.3 for copper(I). Open d shells can be far off. VASP gives the potential and its levels, and our own scripts find the band edges.", "caveats": ["The authors of mBJ fitted its two parameters to the measured band gaps of 23 solids, and this crystal may have been among them."]}, "values": {"band_gap_in_mBJ_in_eV": 5.13, "excess_of_the_least_direct_gap_over_the_band_gap_in_mBJ_in_eV": 0}, "structure": {"cell": {"a": 5.622, "c": 12.263}, "sites": [["Rb", "2b", "1/3", "2/3", 0], ["Sc", "2b", "1/3", "2/3", 0.3092], ["Se", "2a", 0, 0, 0.3441], ["Se", "2b", "1/3", "2/3", 0.6527], ["O", "6c", 0.1559, 0.8441, 0.4084], ["O", "6c", 0.4904, 0.5096, 0.7119]], "relaxed_in": "r²SCAN", "starting_structure": "a measured one from the Crystallography Open Database"}, "notes_on_the_results": {"notes": ["Band gap in mBJ, by VASP, on the structure that r²SCAN gave: 5.13 eV, direct, at Γ.", "The potential's strength c, which follows from the cell's mean of |∇ρ|/ρ, is 1.44. Becke and Johnson's own potential has c = 1.", "Band gap in r²SCAN itself, by our DFT code in the ground state: 4.72 eV, indirect, from a point near k = (0.12, 0, 0) to Γ. Here k is in the reciprocal axes of the conventional cell."]}, "run_times": {"this_calculation": ["VASP, mBJ ground state and band-edge search (20 atoms, 32 k-points): 3.4 min on 16 vCPUs (AMD EPYC)."]}}